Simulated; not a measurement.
{"formula": "LaPuZn2Sb2O2", "space_group": "P4mm", "property": "Bader charges", "method": {"name": "r²SCAN, with Bader's analysis of the density", "program": "our DFT code", "known_error": "In our tests on over 100 crystals, our DFT code's and VASP's mean charges of an element differed by 0.01 e in the median, and by about 0.3 e at most, in perchlorates, where our DFT code's match a calculation with all the electrons."}, "notes": ["Sites are numbered by element in the order of the structure's list, and are given only where an element's atoms differ by 0.05 e or more.", "A Bader charge is not an oxidation state: in a salt it's usually smaller, and in an alloy it also counts how the atoms share the space.", "Our own script averages the atoms' charges, and gives any maximum of the density on a bond between two like atoms of a non-metal or metalloid to those atoms.", "The values leave out spin–orbit coupling.", "The remaining notes are on the crystal's structure and ground state.", "A partly filled 5f shell has several states in r²SCAN, and a calculation can end in one that is up to 0.1 eV per atom above the lowest, with another gap and another ranking of the magnetic orders.", "r²SCAN puts the filled 5f levels of plutonium too high and the empty ones too low, so the real gap may be much wider than r²SCAN's.", "With spin–orbit coupling a gap in r²SCAN is usually too narrow, so it needn't be nearer the real one than the gap without.", "r²SCAN can choose the wrong magnetic order, or give one to a crystal that really has none."], "caution": "The crystal's structure or ground state is in some doubt; see the notes after the results.", "values": {"mean_charges_e": {"La": 1.98, "Pu": 1.96, "Zn": 0.35, "Sb": -0.97, "O": -1.35}, "charges_of_unlike_sites_e": {"Sb1": -0.91, "Sb2": -1.03}, "mean_basin_volumes_Å3": {"La": 20.3, "Pu": 20.6, "Zn": 15.8, "Sb": 34.3, "O": 13.3}}, "structure": {"cell": {"a": 4.19, "c": 9.558}, "sites": [["La", "1a", 0, 0, 0], ["Pu", "1b", 0.5, 0.5, 0.238], ["Zn", "2c", 0.5, 0, 0.6202], ["Sb", "1a", 0, 0, 0.4414], ["Sb", "1b", 0.5, 0.5, 0.802], ["O", "2c", 0.5, 0, 0.1261]], "relaxed_in": "r²SCAN", "starting_structure": "a calculated one from the Open Quantum Materials Database"}, "ground_state": {"method": "r²SCAN", "program": "our DFT code", "energy_above_hull_meV_per_atom": 9, "magnetic_order": "antiferromagnetic"}, "notes_on_the_results": {"notes": ["The remaining notes are on the crystal's structure and ground state.", "The ground state's moments on plutonium are the spins alone, without the orbital moments that spin–orbit coupling brings. The real moments on plutonium, and their order, may be quite different, or they may vanish.", "In its magnetic order, a distortion strains the crystal by up to 0.2%, which is averaged out in the structure that is given."]}, "run_times": {"this_property": ["Our DFT code, r²SCAN single point with Bader charges (16 atoms, 128 k-points, spin-polarised): 78 s on 16 vCPUs (Intel Xeon)."]}}